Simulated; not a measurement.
{"material": "Hf0.5Zr0.5O2 with Tm on 18.8% of the cation sites and compensating vacancies on 4.69% of the O sites, stress-free", "series": ["Hf0.5Zr0.5O2 with 6 X on cation sites and 3 anion vacancies, in a cell of 32 formula units, stress-free: the element X changes", "Hf0.5Zr0.5O2 with 2n Tm on cation sites and n anion vacancies, in a cell of 32 formula units, stress-free: the number n changes", "Fluorite oxides with 6 Tm on cation sites and 3 anion vacancies, in a cell of 32 formula units, stress-free: the host changes"], "method": "Plane-wave PAW DFT in our DFT code, with static nuclei, in a neutral periodic cell of 32 formula units, Hf13Zr13Tm6O61. Structures were searched with the learned potential PET-MAD, which also proposed the steps, and relaxed on r²SCAN+rVV10's forces at the k-point (¼, ¼, ¼). Values in r²SCAN, PBEsol and LDA are each relaxed again in that functional, on its own lattice, and HSE06's are single points on the r²SCAN+rVV10 structures. Energies, gaps and charges are taken on four k-points that include Γ, after a search for lower electronic states, which also tries spin in the main method, and in the others if the gap is narrow. A gap is between the last filled and the first empty level there, a defect's included. The smooth cutoff is centred at 570 eV, or 510 eV in HSE06. The cell's edges are free and its angles held, but for the monoclinic phase's own. The polar phase's long axis is a, its polar and spacer layers alternate along b, and its polar axis is c. Space groups are those of the pure oxides. Each phase was tested for a plateau by relaxing its atoms further, towards 0.001 eV/Å, and then its cell if they moved, and any fall of over 0.5 meV per formula unit was kept. The cations are in one fixed quasi-random arrangement. The 4f shell of Tm is held in the core. Coordinations are Hoppe's effective ones, with their weighted bond lengths. PET-MAD tried each compensating vacancy or guest anion on each site in turn, separately in each stress-free phase. With several such vacancies that reaches only a few of their arrangements, so a phase's lowest one may lie several to tens of meV per formula unit under the one that is given. The search for the tetragonal phase leans against forms in which Hf and Zr lose their eighth bond, and of two searches for a sevenfold phase, one that keeps it whole is preferred to one that half collapses. Two cells' levels are lined up by the mean electrostatic potential at their O atoms. There is no vibrational, surface or interface energy.", "known_errors": ["The checks against measurements give mean differences, for r²SCAN+rVV10 unless another method is named. Our marks were set beforehand. A value's is in brackets, and changes between compositions or stresses have to be within 50% of their size, with 80% going the right way.", "The polar phase's lattice constants, against measured ones of HfO2 with Ce, Y or Zr and of ZrO2: 0.6% off on 16 values (mark 1%). This met our marks.", "The HSE06 gap, against a film of Hf0.5Zr0.5O2: 6% too high on 1 value (mark 10%). This met our marks.", "The tetragonal phase's energy over the monoclinic's at 0 K, against the heats of that change in hot HfO2 and ZrO2: 28% too high on 2 values (mark 30%); the change is 98% off. This missed our marks.", "Whether the dopants with which one lab found a high remanent polarisation (Y, La, Sr, Ba, Nd, Sm and Er) favour polar over monoclinic HfO2, at 6.25%, more than those with a low one (Al, Ga, In, Mg, Co and Ni): 42 of 42 pairs go the right way. This met our marks. The order within either group wasn't tested.", "Which way HfO2's phases move with more Y, Sr, Ba, Mg or Ce, against experiment: 5 of 6 go the right way. This met our marks. The wrong one is Mg's.", "Other dopants weren't checked, nor the effects of vacancies or strain.", "VASP's r²SCAN+rVV10 differs by 6% on 23 energies (of 36 meV per formula unit on average).", "In undoped crystals, on 33 energies (of 47 meV per formula unit on average), the differences from the RPA are 6% for r²SCAN+rVV10, 33% for r²SCAN, 13% for PBEsol, 35% for LDA and 50% for HSE06.", "A doped cell's stress-free phases are searched twice, the second time harder. So a lower form may remain.", "Another quasi-random arrangement of the dopants changed 84 energies between phases by 24% on average, and 28 meV per formula unit at most."], "doubts": ["Some of these results are doubtful; see the notes after them."], "energy_over_the_polar_phase_meV_per_formula_unit": {"monoclinic (P2₁/c)": {"r²SCAN+rVV10": -10.3, "r²SCAN": -27.1, "PBEsol": -25.2, "LDA": -8.0, "HSE06": -37.7, "methods_agree_on_the_sign": "yes"}, "antipolar orthorhombic (Pbca)": {"r²SCAN+rVV10": -3.0, "r²SCAN": -1.2, "PBEsol": -0.7, "HSE06": 2.3, "methods_agree_on_the_sign": "no among these, but there is no value in LDA"}, "tetragonal (P4₂/nmc)": {"r²SCAN+rVV10": -51.1, "r²SCAN": -42.4, "PBEsol": -46.4, "LDA": -64.2, "HSE06": -43.9, "methods_agree_on_the_sign": "yes"}}, "lowest_of_these": {"r²SCAN+rVV10": "tetragonal", "r²SCAN": "tetragonal", "PBEsol": "tetragonal", "LDA": "tetragonal", "HSE06": "tetragonal"}, "r²SCAN+rVV10_over_the_polar_phase_in_two_other_quasi_random_arrangements_searched_once_meV_per_formula_unit": ["no polar phase was found", {"monoclinic": -15.9, "antipolar": -22.9, "tetragonal": -66.7}], "changes": {"from": "Hf0.5Zr0.5O2, stress-free", "the monoclinic (P2₁/c) phase's energy over the polar phase's, in meV per formula unit": {"r²SCAN+rVV10": 28.6, "r²SCAN": 28.6, "PBEsol": 31.2, "LDA": 36.2, "HSE06": 27.9, "methods_agree_on_the_sign": "yes"}, "the antipolar orthorhombic (Pbca) phase's energy over the polar phase's, in meV per formula unit": {"r²SCAN+rVV10": 13.8, "r²SCAN": 11.8, "PBEsol": 13.3, "HSE06": 12.8, "methods_agree_on_the_sign": "yes among these, but there is no value in LDA"}, "the tetragonal (P4₂/nmc) phase's energy over the polar phase's, in meV per formula unit": {"r²SCAN+rVV10": -105.0, "r²SCAN": -98.8, "PBEsol": -96.9, "LDA": -103.4, "HSE06": -98.1, "methods_agree_on_the_sign": "yes"}, "the polar phase's gap, in eV": {"r²SCAN+rVV10": -0.76, "r²SCAN": -0.7, "PBEsol": -0.63, "LDA": -0.68, "HSE06": -0.81, "methods_agree_on_the_sign": "yes"}, "the polar phase's last filled and first empty levels, in eV": {"HSE06": [0.0, -0.81]}}, "phases": {"polar orthorhombic (Pca2₁)": {"search": "PET-MAD relaxed 515 starts, of which 142 kept this phase, and r²SCAN+rVV10 refined 11.", "r²SCAN+rVV10": {"a_b_c_A": [5.243, 5.088, 5.13], "volume_per_cation_site_A3": 34.21, "by_element": {"Tm": {"coordination": 6.7, "bond_A": 2.282, "bader_charge_e": 2.22}, "Hf": {"coordination": 6.5, "bond_A": 2.125, "bader_charge_e": 2.72}, "Zr": {"coordination": 6.5, "bond_A": 2.137, "bader_charge_e": 2.68}, "O": {"coordination": 3.4, "bond_A": 2.151, "bader_charge_e": -1.37}}, "mean_anion_shifts_from_fluorite_A": {"tetragonal_along_a": 0.265, "polar_along_c": 0.187, "antipolar_along_c": 0.18}, "rms_shift_from_the_pure_phase_A": 0.27}, "r²SCAN": {"a_b_c_A": [5.259, 5.1, 5.143]}, "PBEsol": {"a_b_c_A": [5.234, 5.082, 5.123]}, "LDA": {"a_b_c_A": [5.183, 5.043, 5.081]}, "gap_eV": {"r²SCAN+rVV10": 3.82, "r²SCAN": 3.88, "PBEsol": 3.4, "LDA": 3.37, "HSE06": 4.91}, "lowest_sites_found": [{"what": "anion vacancy", "bonded_sites": ["Tm", "Tm", "Zr"], "nearest_dopant_A": 2.0, "nearest_vacancy_A": 5.8}, {"what": "anion vacancy", "bonded_sites": ["Hf", "Hf", "Zr"], "nearest_dopant_A": 3.5, "nearest_vacancy_A": 2.7}, {"what": "anion vacancy", "bonded_sites": ["Zr", "Zr", "Zr"], "nearest_dopant_A": 4.2, "nearest_vacancy_A": 2.7}]}, "monoclinic (P2₁/c)": {"search": "PET-MAD relaxed 211 starts, of which 210 kept this phase, and r²SCAN+rVV10 refined 18.", "r²SCAN+rVV10": {"a_b_c_A": [5.32, 5.177, 5.21], "angles_deg": [90.0, 90.0, 98.7], "volume_per_cation_site_A3": 35.46, "by_element": {"Tm": {"coordination": 6.5, "bond_A": 2.256, "bader_charge_e": 2.21}, "Hf": {"coordination": 6.6, "bond_A": 2.124, "bader_charge_e": 2.72}, "Zr": {"coordination": 6.2, "bond_A": 2.121, "bader_charge_e": 2.66}, "O": {"coordination": 3.4, "bond_A": 2.141, "bader_charge_e": -1.36}}}, "r²SCAN": {"a_b_c_A": [5.345, 5.196, 5.218], "angles_deg": [90.0, 90.0, 98.9]}, "PBEsol": {"a_b_c_A": [5.32, 5.177, 5.204], "angles_deg": [90.0, 90.0, 99.1]}, "LDA": {"a_b_c_A": [5.267, 5.132, 5.164], "angles_deg": [90.0, 90.0, 99.0]}, "gap_eV": {"r²SCAN+rVV10": 4.05, "r²SCAN": 4.08, "PBEsol": 3.6, "LDA": 3.55, "HSE06": 5.16}, "last_filled_and_first_empty_levels'_shifts_from_the_polar_phase_eV": {"HSE06": [-0.03, 0.23]}, "lowest_sites_found": [{"what": "anion vacancy", "bonded_sites": ["Hf", "Tm", "Tm"], "nearest_dopant_A": 2.0, "nearest_vacancy_A": 5.5}, {"what": "anion vacancy", "bonded_sites": ["Zr", "Zr", "Zr"], "nearest_dopant_A": 3.8, "nearest_vacancy_A": 5.2}, {"what": "anion vacancy", "bonded_sites": ["Hf", "Zr", "Zr"], "nearest_dopant_A": 3.6, "nearest_vacancy_A": 5.2}]}, "antipolar orthorhombic (Pbca)": {"search": "PET-MAD relaxed 307 starts, of which 225 kept this phase, and r²SCAN+rVV10 refined 9.", "r²SCAN+rVV10": {"a_b_c_A": [5.215, 5.094, 5.134], "volume_per_cation_site_A3": 34.09, "by_element": {"Tm": {"coordination": 6.6, "bond_A": 2.256, "bader_charge_e": 2.21}, "Hf": {"coordination": 6.6, "bond_A": 2.125, "bader_charge_e": 2.72}, "Zr": {"coordination": 6.5, "bond_A": 2.143, "bader_charge_e": 2.68}, "O": {"coordination": 3.4, "bond_A": 2.152, "bader_charge_e": -1.37}}}, "r²SCAN": {"a_b_c_A": [5.228, 5.107, 5.148]}, "PBEsol": {"a_b_c_A": [5.206, 5.088, 5.127]}, "gap_eV": {"r²SCAN+rVV10": 4.17, "r²SCAN": 4.21, "PBEsol": 3.73, "HSE06": 5.29}, "last_filled_and_first_empty_levels'_shifts_from_the_polar_phase_eV": {"HSE06": [0.0, 0.39]}, "lowest_sites_found": [{"what": "anion vacancy", "bonded_sites": ["Tm", "Zr", "Zr"], "nearest_dopant_A": 2.1, "nearest_vacancy_A": 3.0}, {"what": "anion vacancy", "bonded_sites": ["Tm", "Tm", "Zr"], "nearest_dopant_A": 2.0, "nearest_vacancy_A": 4.8}, {"what": "anion vacancy", "bonded_sites": ["Hf", "Hf", "Zr"], "nearest_dopant_A": 3.6, "nearest_vacancy_A": 3.0}]}, "tetragonal (P4₂/nmc)": {"search": "PET-MAD relaxed 227 starts, of which 227 kept this phase, and r²SCAN+rVV10 refined 18.", "r²SCAN+rVV10": {"a_b_c_A": [5.12, 5.119, 5.115], "volume_per_cation_site_A3": 33.52, "by_element": {"Tm": {"coordination": 7.4, "bond_A": 2.296, "bader_charge_e": 2.22}, "Hf": {"coordination": 6.7, "bond_A": 2.138, "bader_charge_e": 2.73}, "Zr": {"coordination": 7.0, "bond_A": 2.168, "bader_charge_e": 2.7}, "O": {"coordination": 3.6, "bond_A": 2.173, "bader_charge_e": -1.37}}, "rms_shift_from_the_pure_phase_A": 0.25, "share_of_Hf_and_Zr_with_eight_bonds_of_those_that_vacancies_allow": 0.8}, "r²SCAN": {"a_b_c_A": [5.134, 5.133, 5.131]}, "PBEsol": {"a_b_c_A": [5.111, 5.11, 5.106]}, "LDA": {"a_b_c_A": [5.067, 5.064, 5.06]}, "gap_eV": {"r²SCAN+rVV10": 4.41, "r²SCAN": 4.43, "PBEsol": 3.89, "LDA": 3.87, "HSE06": 5.57}, "last_filled_and_first_empty_levels'_shifts_from_the_polar_phase_eV": {"HSE06": [0.02, 0.68]}, "note": "It's nearer to the cubic phase than to the tetragonal one, and that shift is from the cubic one.", "lowest_sites_found": [{"what": "anion vacancy", "bonded_sites": ["Tm", "Zr", "Zr", "Zr"], "nearest_dopant_A": 2.2, "nearest_vacancy_A": 5.7}, {"what": "anion vacancy", "bonded_sites": ["Hf", "Hf", "Hf", "Zr"], "nearest_dopant_A": 4.2, "nearest_vacancy_A": 5.7}, {"what": "anion vacancy", "bonded_sites": ["Hf", "Hf", "Hf", "Tm"], "nearest_dopant_A": 2.2, "nearest_vacancy_A": 5.7}]}, "non-polar orthorhombic (Pbcn)": {"search": "PET-MAD relaxed 523 starts, of which 32 kept this phase, and r²SCAN+rVV10 refined 3.", "not_found": "In r²SCAN+rVV10 it relaxed to a structure nearer to the tetragonal phase. It ended 0.28 Å rms from the pure tetragonal phase, with 2 atoms over 0.7 Å from its sites, and 17% of the way to the antipolar phase. That end lies at -0.4 meV per formula unit from the polar phase."}}, "r²SCAN+rVV10_structure_of_the_polar_phase": {"cell_A": [[10.487, 0.0, 0.0], [0.0, 10.176, 0.0], [0.0, 0.0, 10.26]], "fractional_positions": {"Tm": "0.0160 0.0010 0.9958; 0.2367 0.5245 0.2728; 0.5144 0.2377 0.2679; 0.4991 0.5132 0.5012; 0.4960 0.7455 0.7502; 0.7336 0.5048 0.2527", "Hf": "0.0181 0.0125 0.4854; 0.9819 0.2399 0.7434; 0.0033 0.5088 0.5025; 0.9802 0.7427 0.2461; 0.2617 0.2526 0.4931; 0.2397 0.7510 0.5183; 0.4893 0.2502 0.7614; 0.5165 0.5059 0.9965; 0.4914 0.7370 0.2317; 0.7381 0.0047 0.7477; 0.7682 0.2389 0.9953; 0.7655 0.2354 0.4953; 0.7670 0.7315 0.9901", "Zr": "0.9856 0.2495 0.2408; 0.0165 0.5015 0.0036; 0.9885 0.7391 0.7562; 0.2367 0.0133 0.2439; 0.2334 0.0102 0.7378; 0.2584 0.2297 0.9827; 0.2341 0.5074 0.7508; 0.2644 0.7374 0.9990; 0.5106 0.0078 0.0087; 0.5003 0.0218 0.5243; 0.7566 0.0073 0.2395; 0.7344 0.4991 0.7494; 0.7637 0.7382 0.5158", "O": "0.1392 0.1471 0.1196; 0.1196 0.1524 0.3696; 0.1305 0.1409 0.6149; 0.1207 0.1419 0.8596; 0.0901 0.4028 0.1714; 0.1592 0.4109 0.4426; 0.0605 0.4063 0.6807; 0.1829 0.4022 0.9260; 0.1297 0.6561 0.1298; 0.1026 0.6542 0.3879; 0.1258 0.6365 0.6324; 0.1150 0.6337 0.8814; 0.0722 0.9095 0.1849; 0.1820 0.9129 0.4150; 0.0893 0.8877 0.6438; 0.1811 0.8892 0.8922; 0.3841 0.1310 0.1237; 0.3705 0.0996 0.3849; 0.3834 0.1338 0.6312; 0.3644 0.0973 0.8720; 0.3828 0.3693 0.3763; 0.3210 0.3554 0.6613; 0.4225 0.3413 0.9266; 0.3841 0.6017 0.1250; 0.3626 0.6761 0.3802; 0.3647 0.6235 0.6285; 0.3654 0.6055 0.8779; 0.3301 0.8553 0.1677; 0.3566 0.8853 0.6245; 0.4303 0.8449 0.9334; 0.6495 0.1341 0.1237; 0.6346 0.0931 0.3904; 0.6275 0.1406 0.6336; 0.6108 0.1336 0.8782; 0.5621 0.4067 0.1578; 0.6479 0.3675 0.4104; 0.5663 0.4040 0.6785; 0.6744 0.3919 0.9154; 0.6293 0.6489 0.1172; 0.6139 0.6728 0.3773; 0.6397 0.6280 0.6255; 0.6239 0.6305 0.8751; 0.5741 0.9116 0.1913; 0.6136 0.8833 0.6023; 0.6717 0.8926 0.9016; 0.8880 0.1101 0.1226; 0.8743 0.1183 0.3676; 0.8848 0.0990 0.6164; 0.8602 0.1064 0.8649; 0.8313 0.3461 0.1547; 0.9110 0.3553 0.4134; 0.8170 0.3355 0.6640; 0.9338 0.3357 0.9177; 0.8875 0.6100 0.1233; 0.8647 0.6174 0.3839; 0.8805 0.6093 0.6297; 0.8679 0.5949 0.8751; 0.8209 0.8430 0.1572; 0.8924 0.8701 0.4077; 0.8353 0.8452 0.6787; 0.9258 0.8307 0.9196"}}, "notes_on_the_results": {"doubts": ["The cell that is listed as the polar phase is strongly distorted, and lies 33% of the way to the tetragonal phase. The other energies count from it.", "Of two searches for the stress-free antipolar phase, before any neutral vacancy was added, the less distorted cell was kept, which lay 21% of the way to another phase or variant. The other, at 31%, was 33 meV per formula unit lower in r²SCAN+rVV10.", "In LDA, the antipolar phase distorted past our own limits for counting it as that phase. It ended 0.32 Å rms from the pure antipolar phase, with 6 atoms over 0.7 Å from its sites, and 38% of the way to the cubic phase."]}, "run_times": ["one phase's search with PET-MAD, and its r²SCAN+rVV10 relaxations in our DFT code, 20 runs (93 atoms): 978 to 8,443 s each on 8 vCPUs (AMD EPYC, AMD EPYC 9755, Intel Xeon).", "tighter r²SCAN+rVV10 relaxations of the phases in our DFT code, 11 runs (93 atoms): 52 to 97 s each on 8 vCPUs (AMD EPYC 9755, Intel Xeon 6975P-C).", "r²SCAN+rVV10 single points in our DFT code, with a search for lower electronic states and Bader charges (93 atoms): 1,610 s on 8 vCPUs (AMD EPYC 9755).", "the phases, bands and saddle relaxed again in r²SCAN, in our DFT code, with steps from PET-MAD (93 atoms): 416 s on 8 vCPUs (AMD EPYC 9755).", "tighter r²SCAN relaxations of the phases in our DFT code (93 atoms): 274 s on 8 vCPUs (AMD EPYC 9755).", "r²SCAN single points in our DFT code, with a search for lower electronic states (93 atoms): 436 s on 8 vCPUs (AMD EPYC 9755).", "the phases, bands and saddle relaxed again in PBEsol, in our DFT code, with steps from PET-MAD (93 atoms): 206 s on 8 vCPUs (AMD EPYC 9755).", "tighter PBEsol relaxations of the phases in our DFT code (93 atoms): 211 s on 8 vCPUs (AMD EPYC 9755).", "PBEsol single points in our DFT code, with a search for lower electronic states (93 atoms): 259 s on 8 vCPUs (AMD EPYC 9755).", "the phases, bands and saddle relaxed again in LDA, in our DFT code, with steps from PET-MAD (93 atoms): 236 s on 8 vCPUs (AMD EPYC 9755).", "tighter LDA relaxations of the phases in our DFT code (93 atoms): 149 s on 8 vCPUs (AMD EPYC 9755).", "LDA single points in our DFT code, with a search for lower electronic states (93 atoms): 182 s on 8 vCPUs (AMD EPYC 9755).", "HSE06 single points in our DFT code, with a search for lower electronic states (93 atoms): 46 s on one H100.", "r²SCAN+rVV10 single points in our DFT code, with a search for lower electronic states (93 atoms): 238 s on 8 vCPUs (AMD EPYC 9755)."]}